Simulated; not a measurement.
{"material": "SrHfO₃/KTa₀.₂₅Nb₀.₇₅O₃ on SrHfO₃(001)", "family": "junctions of perovskite oxides", "design": {"substrate": "SrHfO3", "face": "001", "first": "SrHfO3", "second": "KTa0.25Nb0.75O3"}, "junction": "SrHfO₃/KTa₀.₂₅Nb₀.₇₅O₃ on SrHfO₃(001)", "structure": "perovskite", "substrate": "SrHfO₃", "face": "(001)", "method": {"program": "dft", "version": "0.2.0 for most permittivities and relaxations of superlattices", "settings": "PAW at 520 eV. Each layer is relaxed in r²SCAN as a strained bulk crystal. Its band edges are those of a dielectric-dependent hybrid, which is PBE0 with its share of exact exchange set once to the inverse of the layer's electronic permittivity in r²SCAN. r²SCAN adds the shifts from a finer k-mesh and from spin–orbit coupling. The potentials at the atoms of an r²SCAN superlattice line up the two layers, whose middles are held while the interfaces relax, and the barriers are the mean of its two interfaces'."}, "check_against_measurements": {"summary": "The barrier for holes was compared with five measured junctions (Schafranek et al., 2011; Treske et al., 2015; Baniecki et al., 2017; Kim et al., 2019; Hoffmann et al., 2026), which are too few for a verdict. Two of the five are photoemission values that their authors think 0.3 and 0.4 eV too small, and two more junctions were left out since laboratories disagree. Its mean error was 0.58 eV in a value, more than the measured values' mean size of 0.34 eV, and 0.43 eV in a change between two junctions, which beats predicting no change (0.73 eV) only through one of the five. Two barriers calculated as 1.1 eV were measured as 0.16 and 0.30 eV, and one calculated as −0.54 eV as 0.15 eV. HSE06, which hadn't been chosen beforehand, did better on the same five, with 0.37 eV in a value and 0.16 eV in a change. The barrier for electrons did worse than predicting no change, with a mean error of 1.2 eV on six junctions, whose values were derived from valence offsets and gaps, or from tunnelling fits that their authors call underestimates (Kim et al., 2017 and 2019; Cho et al., 2021). Alloys and the gaps are unchecked.", "properties": {"barrier for holes": {"bar": "missed, with too few cases, an error in a change of 0.43 eV, against a bar of 0.35 and 0.73 for predicting no change, and an error in a value of 0.58 eV, against a bar of 0.17", "least_change_taken_as_resolved": "0.75 eV"}}, "failed": {"barrier for electrons": "an error in a change of 0.83 eV, against a bar of 0.13 and 0.27 for predicting no change"}}, "warnings": "An alloy is one small ordered cell, the interfaces are undoped, and the atoms don't vibrate. Whether a layer could be grown, or would relax its strain, separate or take another structure, is untested. Each bulk layer keeps a centre of inversion, so a ferroelectric is calculated unpolarised. The superlattice's free planes can polarise. In five junctions with a titanate, barring their moves in the plane changed the r²SCAN line-up by up to 0.05 eV. Relaxed in the DFT code's r²SCAN, eleven alloys' lattice constants lay from 0.1% below to 0.8% above the interpolated ones, so an alloy's strains can be out by that much. Two B cations in equal amounts are in rock-salt order, whose gap may be far from a random alloy's. The layers share an AO plane at one interface and a BO₂ plane at the other, and the barriers are the mean of the two. Those planes leave no charge even where the cations' valences differ, so any electron gas is left out.", "definitions": "The barrier for electrons is the second layer's conduction edge less the first's, and that for holes is the first's valence edge less the second's. Of the four methods, the last is the result, and the only one that the check against measurements speaks of. The substrate only sets the lattice in the plane. Strain is positive under tension, against a lattice that in an alloy is interpolated linearly between calculated ones.", "barriers_from_the_first_layer_into_the_second_eV": {"r²SCAN": {"electrons": -2.623, "holes": -0.289}, "HSE06": {"electrons": -2.765, "holes": -0.355}, "dielectric-dependent hybrid": {"electrons": -2.942, "holes": -0.742}, "that hybrid with spin–orbit coupling": {"electrons": -2.903, "holes": -0.695}}, "calculated_alignment": "straddling (type I)", "layers": [{"material": "SrHfO₃", "is_an_ordered_model_of_an_alloy": false, "strains_along_the_cell_vectors_in_the_plane_percent": [0.0, 0.0], "principal_strains_in_the_plane_percent": [0.0, 0.0], "strain_along_the_growth_percent": -0.1, "mean_bonds_A": {"Hf–O": 2.082}, "mean_B_O_B_angles_degrees": {"in the plane": 158.0, "across the plane": 157.3}, "electronic_permittivity_r2scan": 4.08, "share_of_exact_exchange": 0.245, "orbitals_of_the_edges_r2scan": {"valence": {"O 2p": 0.979, "Hf 5p": 0.009, "Hf 4f": 0.009}, "conduction": {"O 2p": 0.023, "Hf 5d": 0.977}}, "gap_eV": {"r²SCAN": 4.762, "HSE06": 5.842, "dielectric-dependent hybrid": 6.542, "that hybrid with spin–orbit coupling": 6.437}, "structure_before_relaxing_A": {"symbols": ["O", "O", "O", "O", "O", "O", "O", "O", "O", "O", "O", "O", "Hf", "Hf", "Hf", "Hf", "Sr", "Sr", "Sr", "Sr"], "cell": [[5.78, 0.0, 0.0], [0.0, 5.78, 0.0], [0.0, 0.0, 8.174]], "positions": [[1.3005, 1.5895, -0.204354], [4.1905, 1.3005, 0.204354], [1.5895, 4.4795, -0.204354], [4.4795, 4.1905, 0.204354], [0.288995, 0.0, 2.0435], [2.601005, 2.89, 2.0435], [1.3005, 1.5895, 4.291354], [4.1905, 1.3005, 3.882646], [1.5895, 4.4795, 4.291354], [4.4795, 4.1905, 3.882646], [-0.288995, 0.0, 6.1305], [3.178995, 2.89, 6.1305], [0.0, 0.0, 0.0], [2.89, 2.89, 0.0], [0.0, 0.0, 4.087], [2.89, 2.89, 4.087], [2.89, 0.0, 2.0435], [0.0, 2.89, 2.0435], [2.89, 0.0, 6.1305], [0.0, 2.89, 6.1305]]}, "structure_after_relaxing_A": {"symbols": ["O", "O", "O", "O", "O", "O", "O", "O", "O", "O", "O", "O", "Hf", "Hf", "Hf", "Hf", "Sr", "Sr", "Sr", "Sr"], "cell": [[5.78, 0.0, 0.0], [0.0, 5.78, 0.0], [0.0, 0.0, 8.165971]], "positions": [[1.258834, 1.631939, 7.868337], [4.148834, 1.258061, 0.297634], [1.631166, 4.521939, 7.868337], [4.521166, 4.148061, 0.297634], [0.401186, 0.085236, 2.041493], [2.488814, 2.975236, 2.041493], [1.258834, 1.631939, 4.380619], [4.148834, 1.258061, 3.785352], [1.631166, 4.521939, 4.380619], [4.521166, 4.148061, 3.785352], [5.378814, -0.085236, 6.124478], [3.291186, 2.804764, 6.124478], [0.0, -0.0, 0.0], [2.89, 2.89, 0.0], [0.0, -0.0, 4.082985], [2.89, 2.89, 4.082985], [2.920669, -0.14694, 2.041493], [-0.030669, 2.74306, 2.041493], [2.859331, 0.14694, 6.124478], [0.030669, 3.03694, 6.124478]]}}, {"material": "KTa₀.₂₅Nb₀.₇₅O₃", "is_an_ordered_model_of_an_alloy": true, "strains_along_the_cell_vectors_in_the_plane_percent": [2.32, 2.32], "principal_strains_in_the_plane_percent": [2.32, 2.32], "strain_along_the_growth_percent": -0.81, "mean_bonds_A": {"Ta–O": 2.02, "Nb–O": 2.024}, "mean_B_O_B_angles_degrees": {"in the plane": 179.9, "across the plane": 179.9}, "electronic_permittivity_r2scan": 5.64, "share_of_exact_exchange": 0.177, "orbitals_of_the_edges_r2scan": {"valence": {"O 2p": 1.0}, "conduction": {"Ta 5d": 0.018, "Nb 4d": 0.981}}, "gap_eV": {"r²SCAN": 1.85, "HSE06": 2.722, "dielectric-dependent hybrid": 2.858, "that hybrid with spin–orbit coupling": 2.838}, "structure_before_relaxing_A": {"symbols": ["O", "O", "O", "O", "O", "O", "O", "O", "O", "O", "O", "O", "Ta", "Nb", "Nb", "Nb", "K", "K", "K", "K"], "cell": [[5.78, 0.0, 0.0], [0.0, 5.78, 0.0], [0.0, 0.0, 7.879863]], "positions": [[1.3005, 1.5895, -0.196994], [4.1905, 1.3005, 0.196994], [1.5895, 4.4795, -0.196994], [4.4795, 4.1905, 0.196994], [0.289004, 0.0, 1.969966], [2.600996, 2.89, 1.969966], [1.3005, 1.5895, 4.136925], [4.1905, 1.3005, 3.742938], [1.5895, 4.4795, 4.136925], [4.4795, 4.1905, 3.742938], [-0.289004, 0.0, 5.909897], [3.179004, 2.89, 5.909897], [0.0, 0.0, 0.0], [2.89, 2.89, 0.0], [0.0, 0.0, 3.939931], [2.89, 2.89, 3.939931], [2.89, 0.0, 1.969966], [0.0, 2.89, 1.969966], [2.89, 0.0, 5.909897], [0.0, 2.89, 5.909897]]}, "structure_after_relaxing_A": {"symbols": ["O", "O", "O", "O", "O", "O", "O", "O", "O", "O", "O", "O", "Ta", "Nb", "Nb", "Nb", "K", "K", "K", "K"], "cell": [[5.78, 0.0, 0.0], [0.0, 5.78, 0.0], [-0.000225, -3.3e-05, 7.924334]], "positions": [[1.441224, 1.441511, 7.923453], [4.338408, 1.44139, 0.00094], [1.441367, 4.338576, 7.923394], [4.338551, 4.338456, 0.000881], [0.001278, 9e-06, 1.982169], [2.888664, 2.890066, 1.97841], [1.445716, 1.445938, 3.963088], [4.333853, 1.445798, 3.961233], [1.445921, 4.334168, 3.963101], [4.334058, 4.334028, 3.961246], [5.778496, -4.3e-05, 5.942165], [2.891111, 2.8899, 5.945924], [0.0, 0.0, -0.0], [2.89, 2.89, -0.0], [-0.000113, -1.7e-05, 3.962167], [2.889887, 2.889983, 3.962167], [2.889805, 0.000533, 1.983831], [0.000126, 2.890523, 1.983954], [2.889969, -0.000566, 5.940503], [-0.000351, 2.889444, 5.94038]]}}], "superlattice": {"thicknesses_A": {"KTa₀.₂₅Nb₀.₇₅O₃": 21.8, "SrHfO₃": 26.5}, "atoms_held": [1, 3, 6, 8, 11, 14, 17, 20, 23, 26, 29, 31, 34, 36, 39, 42, 45, 48, 51, 53, 56, 59, 63, 66, 70, 73, 76, 79, 82, 85, 89, 92, 95, 98, 102, 105, 108, 111, 115, 118], "structure_before_relaxing_A": {"symbols": ["O", "O", "O", "O", "O", "O", "O", "O", "O", "O", "O", "O", "O", "O", "O", "O", "O", "O", "O", "O", "O", "O", "O", "O", "O", "O", "O", "O", "O", "O", "O", "O", "O", "Ta", "Ta", "Ta", "Nb", "Nb", "Nb", "Nb", "Nb", "Nb", "Nb", "Nb", "K", "K", "K", "K", "K", "K", "K", "K", "K", "K", "K", "O", "O", "O", "O", "O", "O", "O", "O", "O", "O", "O", "O", "O", "O", "O", "O", "O", "O", "O", "O", "O", "O", "O", "O", "O", "O", "O", "O", "O", "O", "O", "O", "O", "O", "O", "O", "O", "O", "O", "Hf", "Hf", "Hf", "Hf", "Hf", "Hf", "Hf", "Hf", "Hf", "Hf", "Hf", "Hf", "Hf", "Sr", "Sr", "Sr", "Sr", "Sr", "Sr", "Sr", "Sr", "Sr", "Sr", "Sr", "Sr", "Sr"], "cell": [[5.78, 0.0, 0.0], [0.0, 5.78, 0.0], [-0.000619, -9.1e-05, 48.331324]], "positions": [[1.440831, 1.441454, 48.330443], [1.441224, 1.441511, 7.923453], [1.440999, 1.441478, 15.847787], [4.338183, 1.441357, 7.925274], [4.337958, 1.441324, 15.849608], [1.440974, 4.338519, 48.330384], [1.441367, 4.338576, 7.923394], [1.441142, 4.338543, 15.847728], [4.338326, 4.338423, 7.925215], [4.338101, 4.33839, 15.849549], [0.001278, 9e-06, 1.982169], [0.001053, 5.779976, 9.906503], [0.000828, 5.779943, 17.830837], [2.888664, 2.890066, 1.97841], [2.888439, 2.890033, 9.902744], [2.888214, 2.89, 17.827078], [1.445716, 1.445938, 3.963088], [1.445491, 1.445905, 11.887422], [1.445266, 1.445872, 19.811756], [4.333853, 1.445798, 3.961233], [4.333628, 1.445765, 11.885567], [4.333403, 1.445732, 19.809901], [1.445921, 4.334168, 3.963101], [1.445696, 4.334135, 11.887435], [1.445471, 4.334102, 19.811769], [4.334058, 4.334028, 3.961246], [4.333833, 4.333995, 11.88558], [4.333608, 4.333962, 19.809914], [5.778496, 5.779957, 5.942165], [5.778271, 5.779924, 13.866499], [2.891111, 2.8899, 5.945924], [2.890886, 2.889867, 13.870258], [2.890661, 2.889834, 21.794592], [0.0, 0.0, -0.0], [5.779775, 5.779967, 7.924334], [5.77955, 5.779934, 15.848668], [2.889775, 2.889967, 7.924334], [2.88955, 2.889934, 15.848668], [5.779887, 5.779983, 3.962167], [5.779662, 5.77995, 11.886501], [5.779437, 5.779917, 19.810835], [2.889887, 2.889983, 3.962167], [2.889662, 2.88995, 11.886501], [2.889437, 2.889917, 19.810835], [2.889805, 0.000533, 1.983831], [2.88958, 0.0005, 9.908165], [2.889355, 0.000467, 17.832499], [0.000126, 2.890523, 1.983954], [-9.9e-05, 2.89049, 9.908288], [5.779676, 2.890457, 17.832622], [2.889969, 5.779434, 5.940503], [2.889744, 5.779401, 13.864837], [5.779649, 2.889444, 5.94038], [5.779424, 2.889411, 13.864714], [5.779199, 2.889378, 21.789048], [1.258215, 1.631848, 23.535777], [1.258215, 1.631848, 31.701748], [1.258215, 1.631848, 39.867719], [4.148215, 1.25797, 24.131045], [4.148215, 1.25797, 32.297016], [4.148215, 1.25797, 40.462987], [4.148834, 1.258061, 0.297634], [1.630547, 4.521848, 23.535777], [1.630547, 4.521848, 31.701748], [1.630547, 4.521848, 39.867719], [4.520547, 4.14797, 24.131045], [4.520547, 4.14797, 32.297016], [4.520547, 4.14797, 40.462987], [4.521166, 4.148061, 0.297634], [0.400567, 0.085145, 25.874904], [0.400567, 0.085145, 34.040875], [0.400567, 0.085145, 42.206846], [2.488195, 2.975145, 25.874904], [2.488195, 2.975145, 34.040875], [2.488195, 2.975145, 42.206846], [1.258215, 1.631848, 28.21403], [1.258215, 1.631848, 36.380001], [1.258215, 1.631848, 44.545972], [4.148215, 1.25797, 27.618763], [4.148215, 1.25797, 35.784734], [4.148215, 1.25797, 43.950705], [1.630547, 4.521848, 28.21403], [1.630547, 4.521848, 36.380001], [1.630547, 4.521848, 44.545972], [4.520547, 4.14797, 27.618763], [4.520547, 4.14797, 35.784734], [4.520547, 4.14797, 43.950705], [5.378195, 5.694673, 21.791918], [5.378195, 5.694673, 29.957889], [5.378195, 5.694673, 38.12386], [5.378195, 5.694673, 46.289831], [3.290567, 2.804673, 29.957889], [3.290567, 2.804673, 38.12386], [3.290567, 2.804673, 46.289831], [5.779381, 5.779909, 23.833411], [5.779381, 5.779909, 31.999382], [5.779381, 5.779909, 40.165353], [2.889381, 2.889909, 23.833411], [2.889381, 2.889909, 31.999382], [2.889381, 2.889909, 40.165353], [2.89, 2.89, 0.0], [5.779381, 5.779909, 27.916396], [5.779381, 5.779909, 36.082367], [5.779381, 5.779909, 44.248338], [2.889381, 2.889909, 27.916396], [2.889381, 2.889909, 36.082367], [2.889381, 2.889909, 44.248338], [2.92005, 5.632969, 25.874904], [2.92005, 5.632969, 34.040875], [2.92005, 5.632969, 42.206846], [5.748712, 2.742969, 25.874904], [5.748712, 2.742969, 34.040875], [5.748712, 2.742969, 42.206846], [2.858712, 0.146849, 21.791918], [2.858712, 0.146849, 29.957889], [2.858712, 0.146849, 38.12386], [2.858712, 0.146849, 46.289831], [0.03005, 3.036849, 29.957889], [0.03005, 3.036849, 38.12386], [0.03005, 3.036849, 46.289831]]}, "structure_after_relaxing_A": {"symbols": ["O", "O", "O", "O", "O", "O", "O", "O", "O", "O", "O", "O", "O", "O", "O", "O", "O", "O", "O", "O", "O", "O", "O", "O", "O", "O", "O", "O", "O", "O", "O", "O", "O", "Ta", "Ta", "Ta", "Nb", "Nb", "Nb", "Nb", "Nb", "Nb", "Nb", "Nb", "K", "K", "K", "K", "K", "K", "K", "K", "K", "K", "K", "O", "O", "O", "O", "O", "O", "O", "O", "O", "O", "O", "O", "O", "O", "O", "O", "O", "O", "O", "O", "O", "O", "O", "O", "O", "O", "O", "O", "O", "O", "O", "O", "O", "O", "O", "O", "O", "O", "O", "Hf", "Hf", "Hf", "Hf", "Hf", "Hf", "Hf", "Hf", "Hf", "Hf", "Hf", "Hf", "Hf", "Sr", "Sr", "Sr", "Sr", "Sr", "Sr", "Sr", "Sr", "Sr", "Sr", "Sr", "Sr", "Sr"], "cell": [[5.78, 0.0, 0.0], [0.0, 5.78, 0.0], [-0.000619, -9.1e-05, 48.331324]], "positions": [[1.404109, 1.411588, 48.087285], [1.441224, 1.441511, 7.923453], [1.412037, 1.415181, 15.841485], [4.338183, 1.441357, 7.925274], [4.310254, 1.470579, 15.86008], [1.40272, 4.373223, 48.08169], [1.441367, 4.338576, 7.923394], [1.412786, 4.364816, 15.837412], [4.338326, 4.338423, 7.925215], [4.309794, 4.311333, 15.856498], [0.091464, -0.004162, 1.958222], [0.001053, 5.779976, 9.906503], [-0.017058, 5.772526, 17.830414], [2.868688, 2.8884, 2.035001], [2.888439, 2.890033, 9.902744], [2.804589, 2.895404, 17.812374], [1.465625, 1.470937, 3.995623], [1.445491, 1.445905, 11.887422], [1.448919, 1.391222, 19.886014], [4.371296, 1.410449, 3.947019], [4.333628, 1.445765, 11.885567], [4.304328, 1.466422, 19.740367], [1.465613, 4.313045, 3.996391], [1.445696, 4.334135, 11.887435], [1.44157, 4.386705, 19.895596], [4.369933, 4.373701, 3.948164], [4.333833, 4.333995, 11.88558], [4.281456, 4.343285, 19.770026], [5.78933, 5.780695, 5.943843], [5.778271, 5.779924, 13.866499], [2.933313, 2.890307, 5.961151], [2.890886, 2.889867, 13.870258], [2.991987, 2.83583, 21.72722], [-0.039732, 0.024328, -0.007394], [5.779775, 5.779967, 7.924334], [5.945772, 5.779692, 15.846268], [2.889775, 2.889967, 7.924334], [3.061311, 2.891292, 15.850236], [5.594398, 5.781137, 3.973881], [5.779662, 5.77995, 11.886501], [5.950362, 5.78608, 19.813851], [2.680845, 2.891783, 3.963751], [2.889662, 2.88995, 11.886501], [3.085165, 2.899857, 19.801111], [2.833502, 0.011141, 1.997822], [2.88958, 0.0005, 9.908165], [2.973272, 0.004167, 17.796199], [-0.075481, 2.901262, 1.999382], [-9.9e-05, 2.89049, 9.908288], [5.884178, 2.892071, 17.81956], [2.844127, 5.78045, 5.970005], [2.889744, 5.779401, 13.864837], [5.723674, 2.890159, 5.968888], [5.779424, 2.889411, 13.864714], [5.842694, 2.917622, 21.816965], [1.325136, 1.584445, 23.720013], [1.258215, 1.631848, 31.701748], [1.254938, 1.633674, 39.875329], [4.185136, 1.269827, 24.014433], [4.148215, 1.25797, 32.297016], [4.142615, 1.251214, 40.459081], [4.377108, 1.420101, -0.004828], [1.705584, 4.569936, 23.602153], [1.630547, 4.521848, 31.701748], [1.633508, 4.524597, 39.87252], [4.511955, 4.179279, 24.078563], [4.520547, 4.14797, 32.297016], [4.526836, 4.141336, 40.458418], [4.356146, 4.384897, -0.018], [0.352541, 0.036598, 25.876569], [0.400567, 0.085145, 34.040875], [0.377436, 0.07974, 42.206762], [2.538132, 2.993599, 25.876945], [2.488195, 2.975145, 34.040875], [2.510022, 2.976485, 42.201028], [1.256345, 1.636352, 28.186642], [1.258215, 1.631848, 36.380001], [1.197419, 1.686679, 44.484144], [4.141724, 1.24627, 27.617612], [4.148215, 1.25797, 35.784734], [4.112916, 1.219238, 44.009771], [1.64121, 4.526374, 28.213842], [1.630547, 4.521848, 36.380001], [1.684054, 4.575139, 44.492137], [4.545729, 4.125347, 27.648588], [4.520547, 4.14797, 35.784734], [4.554743, 4.114123, 44.021514], [5.552845, 5.783302, 21.71674], [5.381275, 5.701122, 29.960537], [5.378195, 5.694673, 38.12386], [5.525534, 5.751611, 46.311168], [3.288833, 2.796091, 29.9607], [3.290567, 2.804673, 38.12386], [3.167373, 2.826745, 46.280371], [5.833552, 5.758184, 23.844719], [5.779381, 5.779909, 31.999382], [5.775546, 5.779172, 40.160015], [2.885034, 2.886651, 23.853107], [2.889381, 2.889909, 31.999382], [2.892931, 2.889543, 40.159927], [2.875952, 2.918265, -0.016688], [5.776835, 5.777836, 27.920308], [5.779381, 5.779909, 36.082367], [5.797322, 5.770763, 44.241094], [2.901334, 2.896335, 27.920805], [2.889381, 2.889909, 36.082367], [2.868828, 2.878855, 44.241265], [2.919838, 5.660912, 25.827431], [2.92005, 5.632969, 34.040875], [2.914453, 5.629024, 42.213585], [5.766167, 2.751922, 25.849954], [5.748712, 2.742969, 34.040875], [5.754165, 2.740637, 42.215866], [2.979714, 0.070668, 21.827913], [2.859818, 0.149713, 29.952797], [2.858712, 0.146849, 38.12386], [2.89449, 0.075295, 46.329333], [0.033224, 3.035913, 29.94732], [0.03005, 3.036849, 38.12386], [-0.031547, 2.957079, 46.328356]]}}, "run_times": ["r²SCAN relaxation of a strained layer in the DFT code, 4 runs (20 atoms): 47 to 96 s each on 16 vCPUs (Intel Xeon).", "r²SCAN bands and permittivity of a strained layer in the DFT code, 2 runs (20 atoms): 124 to 161 s each on 16 vCPUs (Intel Xeon).", "r²SCAN, HSE06, dielectric-dependent hybrid and spin–orbit levels of a strained layer in the DFT code, 2 runs (20 atoms): 177 to 225 s each on 16 vCPUs (AMD EPYC, Intel Xeon).", "r²SCAN relaxation of the superlattice (120 atoms): 446 s on 16 vCPUs (Intel Xeon)."]}